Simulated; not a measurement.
{"subject": "Diffusion of Cu along the Σ3 (112)[1-10] symmetric tilt boundary of Ta (bcc)", "series": ["Solutes and the host's own atoms diffusing along the Σ3 (112)[1-10] symmetric tilt boundary of Ta (bcc), in which the moving element changes", "Diffusion of Cu along grain boundaries of Ta (bcc), in which the boundary changes", "Diffusion of Cu along the Σ3 (112)[1-10] symmetric tilt boundary of metals, in which the host changes"], "method": "Plane-wave PAW r²SCAN, at a cutoff of 450 eV, with no spin–orbit coupling, zero-point energy, tunnelling or entropy. The periodic cell has 108 sites and one defect, 9.3 Å from its images. Its size is fixed, as are the atoms at its second boundary, 12.2 Å away. The perfect crystal's cell has 128 sites, and meshes that are about as dense. A learned potential proposed the defect's forms and the hops between them, some of several atoms at once, within about 4.5 Å of the boundary. An optimiser of ours then relaxed on r²SCAN's forces the forms that might be lowest, and the forms and saddles of the lowest routes, aiming at 0.03 eV/Å, on 5 k-points and with a Gaussian smearing of 0.25 eV. Those runs had no spin. For some lesser hop it found only a path that stays under the route's top, and no saddle. Hops in which atoms pass from site to site in a ring round the cell were left out. Each relaxed hop was traced from end to end, in steps that move no atom by more than about 1 Å, so a short one may have no points but its ends and its top. No frequencies were calculated. Each energy is a single point on 30 k-points, with a search for lower electronic states, extrapolated from a smearing of 0.15 eV. There the program solves a few k-points and interpolates to the rest, and the search's trials take a coarser mesh. The other methods are such single points on r²SCAN's deciding structures, on 30 k-points, scaled to their own volume of Ta: PBEsol (360 eV, lengths × 0.9924) and RPBE (360 eV, lengths × 1.0104). Lengths, charges and moments are r²SCAN's. A route is a chain of hops that carries Cu on without end, at least partly along the named direction, and its migration barrier is its highest point over that defect's lowest form. A guest and its vacancy or extra atom travel together, within about half the cell's width, so routes on which they part are left out. Each activation energy counts from the lowest state in its own cell, so where the boundary binds the mover it can have a higher one than the crystal and still carry more. An activation energy adds the cost of forming that defect from the lowest state of Cu in the same cell, with the host's atoms taken from or given to the perfect crystal.", "known_errors": "In random cases without a gap, a second search, twice as hard and on another potential, changed the easiest direction's value by 0.03 eV on average (2% of the mean value), and by over 0.1 eV in 4 of 32, and the other direction's by 0.02 eV on average (1% of the mean value), and by over 0.1 eV in 3 of 32. In tests, mostly of metals' grain boundaries, a new search in a cell of about twice the area changed the easiest direction's value by 0.15 eV on average (8% of the mean value), and by over 0.1 eV in 7 of 12, and the other direction's by 0.13 eV on average (6% of the mean value), and by over 0.1 eV in 3 of 11. One ordered boundary or interface at 0 K isn't a real one, which is more disordered and has many routes.", "lab_check": "This sort missed its lab check, of activation energies in metals. Differences between guests in one metal were off by 0.41 eV, or 148% of their measured size. Differences between metals' self-diffusion were off by 0.50 eV, or 54% of their measured size. Most guests' measurements are of the triple product, which includes segregation, and were compared with the route's top over the guest in the perfect crystal. The median of three of our higher-energy boundaries stood for a polycrystal. Each was taken in its easiest direction, though a real polycrystal needs the harder ones too.", "clean_boundary": {"method": "r²SCAN", "crystal": "bcc", "sigma": 3, "disorientation_deg": 60.0, "energy_J_m2": 0.256, "excess_volume_A": 0.04, "work_of_separation_J_m2": 5.55, "roomiest_hole_radius_A": 1.9, "roomiest_hole_radius_in_the_bulk_A": 1.85, "repeat_in_coincidence_cells": 1, "found_by": "A search of 3,547 trials on interatomic potentials, ranked by the learned PET-MAD, varied the grains' slide, the boundary's number of atoms and its repeat, at the crystal's composition. r²SCAN relaxed the lowest candidates, and this is the lowest of those that ended soundly, or the simplest that ties with it."}, "doubts": ["Some of these results are doubtful; see the notes after them."], "in_the_perfect_crystal": [{"defect": "Cu on a site", "searched": {"PET-MAD": {"starts": 5, "forms": 1}, "r²SCAN": {"forms": 1}}, "forms": [{"form": "A", "Cu": {"neighbours_A": {"Ta": [2.84, 2.84, 2.84, 2.84, 2.84, 2.84, 2.84, 2.84, 3.32, 3.32, 3.32, 3.32, 3.32, 3.32]}, "next_atom_beyond_those_A": 4.66, "Voronoi_volume_A3": 17.8, "from_the_nearest_Ta_site_A": 0.0, "Bader_charge_e": -0.8}, "over_the_lowest_form_eV": {"r²SCAN": 0.0}}], "lowest_form_over_the_lowest_state_of_Cu_here_eV": {"r²SCAN": 0.0, "PBEsol": 0.0, "RPBE": 0.0}}, {"defect": "Cu in place of Ta, with one Ta vacancy", "searched": {"PET-MAD": {"starts": 25, "forms": 5, "paths": 8}, "r²SCAN": {"forms": 2, "paths": 1}}, "forms": [{"form": "A", "Cu": {"neighbours_A": {"Ta": [2.81, 2.81, 2.81, 2.81, 2.83, 2.83, 2.83, 2.83, 3.23, 3.28, 3.28, 3.28, 3.28]}, "next_atom_beyond_those_A": 4.6, "Voronoi_volume_A3": 17.5, "from_the_nearest_Ta_site_A": 0.08, "Bader_charge_e": -0.92}, "emptiest_Ta_site_before_it_was_emptied": {"neighbours_A": {"Ta": [2.86, 2.86, 2.86, 2.86, 2.86, 2.86, 2.86, 2.86, 3.3, 3.3, 3.3, 3.3, 3.3, 3.3]}, "next_atom_beyond_those_A": 4.67, "Voronoi_volume_A3": 18.0}, "nearest_atom_to_that_site_now_A": 2.68, "Cu_to_that_A": 3.38, "over_the_lowest_form_eV": {"r²SCAN": 0.0}}, {"form": "B", "Cu": {"neighbours_A": {"Ta": [2.8, 2.8, 2.81, 2.82, 2.86, 2.86, 2.86, 3.22, 3.23, 3.23, 3.3, 3.3, 3.3]}, "next_atom_beyond_those_A": 4.59, "Voronoi_volume_A3": 18.9, "from_the_nearest_Ta_site_A": 0.03, "Bader_charge_e": -0.75}, "emptiest_Ta_site_before_it_was_emptied": {"neighbours_A": {"Ta": [2.86, 2.86, 2.86, 2.86, 2.86, 2.86, 2.86, 2.86, 3.3, 3.3, 3.3, 3.3, 3.3, 3.3]}, "next_atom_beyond_those_A": 4.67, "Voronoi_volume_A3": 18.0}, "nearest_atom_to_that_site_now_A": 2.66, "Cu_to_that_A": 2.89, "over_the_lowest_form_eV": {"r²SCAN": 0.4}}], "lowest_form_over_the_lowest_state_of_Cu_here_eV": {"r²SCAN": 2.7, "PBEsol": 2.75, "RPBE": 2.52}, "main_hops": [{"hop": 1, "between_forms": ["B", "B"], "atoms_that_move_A": [["Cu", 2.93]], "Cu_at_the_top": {"neighbours_A": {"Ta": [2.73, 2.73, 2.73, 2.74, 2.74, 2.74]}, "next_atom_beyond_those_A": 3.41, "Voronoi_volume_A3": 20.2, "Bader_charge_e": -0.61}, "top_over_its_two_ends_eV": {"r²SCAN": [0.78, 0.78]}, "top_over_the_lowest_form_eV": {"r²SCAN": 1.18}}], "lowest_route_in_any_direction": {"hops_in_a_repeat": 5, "repeat_A": 2.86, "highest_hop": 1, "migration_barrier_eV": {"r²SCAN": 1.18, "PBEsol": 1.07, "RPBE": 0.98}}}, {"defect": "Cu as an interstitial, or on a site beside an interstitial Ta atom", "searched": {"PET-MAD": {"starts": 77, "forms": 7, "paths": 227}, "r²SCAN": {"forms": 2, "paths": 4, "further_tops_looked_at": 16}}, "forms": [{"form": "A", "Cu": {"neighbours_A": {"Ta": [2.24, 2.35, 2.36, 2.62, 2.62]}, "next_atom_beyond_those_A": 3.12, "Voronoi_volume_A3": 15.0, "from_the_nearest_Ta_site_A": 1.36, "Bader_charge_e": -1.16}, "host_atoms_well_off_their_sites": 1, "over_the_lowest_form_eV": {"r²SCAN": 0.0}}, {"form": "B", "Cu": {"neighbours_A": {"Ta": [2.26, 2.27, 2.5, 2.51, 2.78, 2.79]}, "next_atom_beyond_those_A": 3.15, "Voronoi_volume_A3": 14.8, "from_the_nearest_Ta_site_A": 1.51, "Bader_charge_e": -1.17}, "over_the_lowest_form_eV": {"r²SCAN": 0.04}}], "lowest_form_over_the_lowest_state_of_Cu_here_eV": {"r²SCAN": 2.81, "PBEsol": 3.08, "RPBE": 2.91}, "main_hops": [{"hop": 1, "between_forms": ["A", "A"], "atoms_that_move_A": [["Cu", 2.37], ["Ta", 0.99], ["Ta", 0.92]], "Cu_at_the_top": {"neighbours_A": {"Ta": [2.26, 2.27, 2.5, 2.51, 2.77, 2.8]}, "next_atom_beyond_those_A": 3.14, "Voronoi_volume_A3": 14.8, "Bader_charge_e": -1.17}, "top_over_its_two_ends_eV": {"r²SCAN": [0.04, 0.04]}, "top_over_the_lowest_form_eV": {"r²SCAN": 0.04}}], "lowest_route_in_any_direction": {"hops_in_a_repeat": 2, "repeat_A": 3.3, "highest_hop": 1, "migration_barrier_eV": {"r²SCAN": 0.04, "PBEsol": 0.05, "RPBE": 0.05}}}], "at_the_boundary": [{"defect": "Cu on a site", "searched": {"PET-MAD": {"starts": 15, "forms": 3}, "r²SCAN": {"forms": 3}}, "forms": [{"form": "A", "Cu": {"height_A": 2.2, "neighbours_A": {"Ta": [2.75, 2.76, 2.77, 2.78, 2.81, 2.81, 2.89, 2.9, 3.15, 3.3, 3.31, 3.4, 3.4]}, "next_atom_beyond_those_A": 3.85, "Voronoi_volume_A3": 17.4, "from_the_nearest_Ta_site_A": 0.19, "Bader_charge_e": -0.81}, "over_the_lowest_form_eV": {"r²SCAN": 0.0}}, {"form": "B", "Cu": {"height_A": 0.77, "neighbours_A": {"Ta": [2.79, 2.79, 2.8, 2.81, 2.82, 2.84, 3.04, 3.04, 3.1, 3.1, 3.18, 3.37, 3.37]}, "next_atom_beyond_those_A": 3.76, "Voronoi_volume_A3": 17.8, "from_the_nearest_Ta_site_A": 0.1, "Bader_charge_e": -0.77}, "over_the_lowest_form_eV": {"r²SCAN": 0.03}}], "lowest_form_over_the_lowest_state_of_Cu_here_eV": {"r²SCAN": 0.0, "PBEsol": 0.0, "RPBE": 0.0}}, {"defect": "Cu in place of Ta, with one Ta vacancy", "searched": {"PET-MAD": {"starts": 92, "forms": 89, "paths": 923}, "r²SCAN": {"forms": 26, "paths": 17, "further_tops_looked_at": 35}}, "forms": [{"form": "A", "Cu": {"height_A": 2.12, "neighbours_A": {"Ta": [2.67, 2.69, 2.69, 2.83, 2.84, 2.86, 2.99, 3.0, 3.08, 3.09, 3.11]}, "next_atom_beyond_those_A": 3.63, "Voronoi_volume_A3": 17.5, "from_the_nearest_Ta_site_A": 0.59, "Bader_charge_e": -0.89}, "emptiest_Ta_site_before_it_was_emptied": {"height_A": 2.08, "neighbours_A": {"Ta": [2.81, 2.83, 2.84, 2.84, 2.86, 2.86, 2.86, 2.86, 3.28, 3.29, 3.29, 3.38, 3.38, 3.58]}, "next_atom_beyond_those_A": 4.4, "Voronoi_volume_A3": 18.0}, "nearest_atom_to_that_site_now_A": 1.96, "Cu_to_that_A": 5.14, "host_atoms_well_off_their_sites": 2, "over_the_lowest_form_eV": {"r²SCAN": 0.0}}, {"form": "B", "Cu": {"height_A": 3.32, "neighbours_A": {"Ta": [2.76, 2.77, 2.77, 2.81, 2.83, 2.83, 2.99, 3.01, 3.06, 3.07, 3.12, 3.37]}, "next_atom_beyond_those_A": 3.65, "Voronoi_volume_A3": 17.6, "from_the_nearest_Ta_site_A": 0.34, "Bader_charge_e": -0.88}, "emptiest_Ta_site_before_it_was_emptied": {"height_A": 2.08, "neighbours_A": {"Ta": [2.81, 2.83, 2.84, 2.84, 2.86, 2.86, 2.86, 2.86, 3.28, 3.29, 3.29, 3.38, 3.38, 3.58]}, "next_atom_beyond_those_A": 4.4, "Voronoi_volume_A3": 18.0}, "nearest_atom_to_that_site_now_A": 1.44, "Cu_to_that_A": 4.34, "host_atoms_well_off_their_sites": 5, "over_the_lowest_form_eV": {"r²SCAN": 0.16}}, {"form": "C", "Cu": {"height_A": 0.75, "neighbours_A": {"Ta": [2.76, 2.77, 2.77, 2.81, 2.83, 2.83, 2.99, 3.01, 3.06, 3.08, 3.12, 3.36]}, "next_atom_beyond_those_A": 3.65, "Voronoi_volume_A3": 17.6, "from_the_nearest_Ta_site_A": 0.11, "Bader_charge_e": -0.88}, "emptiest_Ta_site_before_it_was_emptied": {"height_A": 2.08, "neighbours_A": {"Ta": [2.81, 2.83, 2.84, 2.84, 2.86, 2.86, 2.86, 2.86, 3.28, 3.29, 3.29, 3.38, 3.38, 3.58]}, "next_atom_beyond_those_A": 4.4, "Voronoi_volume_A3": 18.0}, "nearest_atom_to_that_site_now_A": 2.63, "Cu_to_that_A": 3.43, "over_the_lowest_form_eV": {"r²SCAN": 0.18}}, {"form": "D", "Cu": {"height_A": 2.22, "neighbours_A": {"Ta": [2.72, 2.72, 2.74, 2.74, 2.75, 2.75, 2.95, 2.95, 3.08, 3.33, 3.33, 3.35, 3.35]}, "next_atom_beyond_those_A": 4.23, "Voronoi_volume_A3": 17.0, "from_the_nearest_Ta_site_A": 0.29, "Bader_charge_e": -0.86}, "emptiest_Ta_site_before_it_was_emptied": {"height_A": 0.67, "neighbours_A": {"Ta": [2.81, 2.86, 2.86, 2.86, 2.86, 2.91, 3.05, 3.05, 3.05, 3.05, 3.26, 3.38, 3.38, 3.58]}, "next_atom_beyond_those_A": 4.4, "Voronoi_volume_A3": 18.4}, "nearest_atom_to_that_site_now_A": 2.4, "Cu_to_that_A": 6.13, "over_the_lowest_form_eV": {"r²SCAN": 0.42}}, {"form": "E", "Cu": {"height_A": 2.15, "neighbours_A": {"Ta": [2.68, 2.73, 2.73, 2.84, 2.84, 2.88, 2.88, 3.06, 3.07, 3.09, 3.29, 3.47]}, "next_atom_beyond_those_A": 3.9, "Voronoi_volume_A3": 17.6, "from_the_nearest_Ta_site_A": 0.37, "Bader_charge_e": -0.81}, "emptiest_Ta_site_before_it_was_emptied": {"height_A": 2.08, "neighbours_A": {"Ta": [2.81, 2.83, 2.84, 2.84, 2.86, 2.86, 2.86, 2.86, 3.28, 3.29, 3.29, 3.38, 3.38, 3.58]}, "next_atom_beyond_those_A": 4.4, "Voronoi_volume_A3": 18.0}, "nearest_atom_to_that_site_now_A": 2.49, "Cu_to_that_A": 5.36, "over_the_lowest_form_eV": {"r²SCAN": 0.47}}, {"form": "F", "Cu": {"height_A": 2.16, "neighbours_A": {"Ta": [2.75, 2.77, 2.77, 2.79, 2.86, 2.87, 2.87, 3.06, 3.3, 3.3, 3.37, 3.37]}, "next_atom_beyond_those_A": 3.83, "Voronoi_volume_A3": 19.2, "from_the_nearest_Ta_site_A": 0.18, "Bader_charge_e": -0.73}, "emptiest_Ta_site_before_it_was_emptied": {"height_A": 2.08, "neighbours_A": {"Ta": [2.81, 2.83, 2.84, 2.84, 2.86, 2.86, 2.86, 2.86, 3.28, 3.29, 3.29, 3.38, 3.38, 3.58]}, "next_atom_beyond_those_A": 4.4, "Voronoi_volume_A3": 18.0}, "nearest_atom_to_that_site_now_A": 2.67, "Cu_to_that_A": 2.7, "over_the_lowest_form_eV": {"r²SCAN": 0.61}}, {"form": "G", "Cu": {"height_A": 3.38, "neighbours_A": {"Ta": [2.77, 2.79, 2.8, 2.81, 2.85, 2.96, 2.96, 3.02, 3.12, 3.14, 3.24, 3.32, 3.4]}, "next_atom_beyond_those_A": 4.38, "Voronoi_volume_A3": 18.3, "from_the_nearest_Ta_site_A": 0.19, "Bader_charge_e": -0.73}, "emptiest_Ta_site_before_it_was_emptied": {"height_A": 2.08, "neighbours_A": {"Ta": [2.81, 2.83, 2.84, 2.84, 2.86, 2.86, 2.86, 2.86, 3.28, 3.29, 3.29, 3.38, 3.38, 3.58]}, "next_atom_beyond_those_A": 4.4, "Voronoi_volume_A3": 18.0}, "nearest_atom_to_that_site_now_A": 1.46, "Cu_to_that_A": 3.47, "host_atoms_well_off_their_sites": 2, "over_the_lowest_form_eV": {"r²SCAN": 0.66}}, {"form": "H", "Cu": {"height_A": 1.91, "neighbours_A": {"Ta": [2.74, 2.76, 2.77, 2.79, 2.81, 2.85, 2.85]}, "next_atom_beyond_those_A": 3.2, "Voronoi_volume_A3": 19.0, "from_the_nearest_Ta_site_A": 1.43, "Bader_charge_e": -0.79}, "emptiest_Ta_site_before_it_was_emptied": {"height_A": 3.39, "neighbours_A": {"Ta": [2.84, 2.84, 2.86, 2.86, 2.86, 2.87, 2.87, 2.91, 3.26, 3.29, 3.29, 3.3, 3.3, 3.32]}, "next_atom_beyond_those_A": 4.66, "Voronoi_volume_A3": 18.0}, "nearest_atom_to_that_site_now_A": 2.29, "Cu_to_that_A": 2.85, "host_atoms_well_off_their_sites": 5, "over_the_lowest_form_eV": {"r²SCAN": 0.89}}, {"form": "I", "Cu": {"height_A": 1.97, "neighbours_A": {"Ta": [2.72, 2.79, 2.79, 2.8, 2.8, 2.8, 2.85, 2.92, 3.1, 3.25, 3.39, 3.39, 3.42]}, "next_atom_beyond_those_A": 4.02, "Voronoi_volume_A3": 17.4, "from_the_nearest_Ta_site_A": 1.13, "Bader_charge_e": -0.8}, "emptiest_Ta_site_before_it_was_emptied": {"height_A": 3.39, "neighbours_A": {"Ta": [2.84, 2.84, 2.86, 2.86, 2.86, 2.87, 2.87, 2.91, 3.26, 3.29, 3.29, 3.3, 3.3, 3.32]}, "next_atom_beyond_those_A": 4.66, "Voronoi_volume_A3": 18.0}, "nearest_atom_to_that_site_now_A": 2.14, "Cu_to_that_A": 4.02, "host_atoms_well_off_their_sites": 5, "over_the_lowest_form_eV": {"r²SCAN": 0.91}}, {"form": "J", "Cu": {"height_A": 2.16, "neighbours_A": {"Ta": [2.76, 2.78, 2.79, 2.84, 2.87, 2.89, 2.96, 2.96, 3.03, 3.2, 3.22, 3.26]}, "next_atom_beyond_those_A": 3.73, "Voronoi_volume_A3": 18.2, "from_the_nearest_Ta_site_A": 0.78, "Bader_charge_e": -0.73}, "emptiest_Ta_site_before_it_was_emptied": {"height_A": 3.39, "neighbours_A": {"Ta": [2.84, 2.84, 2.86, 2.86, 2.86, 2.87, 2.87, 2.91, 3.26, 3.29, 3.29, 3.3, 3.3, 3.32]}, "next_atom_beyond_those_A": 4.66, "Voronoi_volume_A3": 18.0}, "nearest_atom_to_that_site_now_A": 1.64, "Cu_to_that_A": 2.43, "host_atoms_well_off_their_sites": 2, "over_the_lowest_form_eV": {"r²SCAN": 1.09}}], "lowest_form_over_the_lowest_state_of_Cu_here_eV": {"r²SCAN": 2.28, "PBEsol": 2.46, "RPBE": 2.14}, "main_hops": [{"hop": 1, "between_forms": ["A", "F"], "atoms_that_move_A": [["Cu", 2.12], ["Ta", 1.88], ["Ta", 0.86], ["Ta", 0.86]], "Cu_at_the_top": {"height_A": 1.95, "neighbours_A": {"Ta": [2.64, 2.7, 2.7, 2.84, 2.88, 2.88, 2.88, 3.17, 3.18]}, "next_atom_beyond_those_A": 3.35, "Voronoi_volume_A3": 18.9, "Bader_charge_e": -0.72}, "top_over_its_two_ends_eV": {"r²SCAN": [0.85, 0.24]}, "top_over_the_lowest_form_eV": {"r²SCAN": 0.85}}, {"hop": 2, "between_forms": ["one that isn't listed", "one that isn't listed"], "atoms_that_move_A": [["Ta", 2.38]], "Ta_at_the_top": {"height_A": 1.93, "neighbours_A": {"Ta": [2.78, 2.79, 2.81, 2.84, 2.84, 2.85, 3.09, 3.38, 3.38, 3.43, 3.49, 3.56]}, "next_atom_beyond_those_A": 4.1, "Voronoi_volume_A3": 21.0, "Bader_charge_e": 0.04}, "top_over_the_lowest_form_eV": {"r²SCAN": 1.0}}, {"hop": 3, "between_forms": ["D", "E"], "atoms_that_move_A": [["Ta", 2.53]], "Ta_at_the_top": {"height_A": 0.68, "neighbours_A": {"Ta": [2.77, 2.77, 2.85, 2.85, 3.01, 3.01, 3.08, 3.38, 3.45, 3.46, 3.55, 3.55]}, "next_atom_beyond_those_A": 4.08, "Voronoi_volume_A3": 21.9, "Bader_charge_e": 0.09}, "top_over_its_two_ends_eV": {"r²SCAN": [0.65, 0.6]}, "top_over_the_lowest_form_eV": {"r²SCAN": 1.07}}, {"hop": 4, "between_forms": ["I", "one that isn't listed"], "atoms_that_move_A": [["Ta", 0.82]], "Ta_at_the_top": {"height_A": 2.05, "neighbours_A": {"Ta": [2.78, 2.78, 2.8, 2.89, 2.91, 2.92, 2.97, 2.99, 3.13, 3.16, 3.17, 3.46]}, "next_atom_beyond_those_A": 3.77, "Voronoi_volume_A3": 18.4, "Bader_charge_e": -0.09}, "top_over_the_lowest_form_eV": {"r²SCAN": 1.15}}, {"hop": 5, "between_forms": ["J", "G"], "atoms_that_move_A": [["Cu", 2.29], ["Ta", 1.1], ["Ta", 0.91], ["Ta", 0.88], ["Ta", 0.86]], "Cu_at_the_top": {"height_A": 2.49, "neighbours_A": {"Ta": [2.71, 2.71, 2.78, 2.78, 2.8, 2.83, 2.85, 2.88, 2.91, 2.93]}, "next_atom_beyond_those_A": 3.75, "Voronoi_volume_A3": 17.4, "Bader_charge_e": -0.76}, "top_over_its_two_ends_eV": {"r²SCAN": [0.08, 0.51]}, "top_over_the_lowest_form_eV": {"r²SCAN": 1.17}}, {"hop": 6, "between_forms": ["I", "H"], "atoms_that_move_A": [["Ta", 2.41]], "Ta_at_the_top": {"height_A": 3.39, "neighbours_A": {"Ta": [2.77, 2.8, 2.8, 2.8, 2.85, 2.89, 3.19, 3.23], "Cu": [3.02]}, "next_atom_beyond_those_A": 3.56, "Voronoi_volume_A3": 20.5, "Bader_charge_e": -0.03}, "top_over_its_two_ends_eV": {"r²SCAN": [0.27, 0.29]}, "top_over_the_lowest_form_eV": {"r²SCAN": 1.18}}, {"hop": 7, "between_forms": ["one that isn't listed", "H"], "atoms_that_move_A": [["Ta", 0.92]], "Ta_at_the_top": {"height_A": 3.46, "neighbours_A": {"Ta": [2.77, 2.8, 2.81, 2.82, 2.82, 2.9, 3.02, 3.21, 3.34, 3.42, 3.43]}, "next_atom_beyond_those_A": 3.62, "Voronoi_volume_A3": 20.3, "Bader_charge_e": 0.03}, "top_over_the_lowest_form_eV": {"r²SCAN": 1.19}}], "lowest_route_along_[1-10]": {"highest_hop": 7, "migration_barrier_eV": {"r²SCAN": 1.19, "PBEsol": 1.0, "RPBE": 1.05}}, "lowest_route_along_[11-1]": {"hops_in_a_repeat": 8, "repeat_A": {"[1-10]": 0.0, "[11-1]": 2.86}, "highest_hop": 3, "migration_barrier_eV": {"r²SCAN": 1.07, "PBEsol": 0.9, "RPBE": 0.96}}}, {"defect": "Cu as an interstitial, or on a site beside an interstitial Ta atom", "searched": {"PET-MAD": {"starts": 122, "forms": 26, "paths": 737}, "r²SCAN": {"forms": 6, "paths": 4, "further_tops_looked_at": 19}}, "forms": [{"form": "A", "Cu": {"height_A": 3.35, "neighbours_A": {"Ta": [2.29, 2.3, 2.38, 2.45, 2.58, 2.7]}, "next_atom_beyond_those_A": 2.95, "Voronoi_volume_A3": 13.7, "from_the_nearest_Ta_site_A": 1.45, "Bader_charge_e": -1.34}, "host_atoms_well_off_their_sites": 6, "over_the_lowest_form_eV": {"r²SCAN": 0.0}}, {"form": "B", "Cu": {"height_A": 4.67, "neighbours_A": {"Ta": [2.29, 2.3, 2.38, 2.45, 2.59, 2.7]}, "next_atom_beyond_those_A": 2.94, "Voronoi_volume_A3": 13.7, "from_the_nearest_Ta_site_A": 1.52, "Bader_charge_e": -1.34}, "host_atoms_well_off_their_sites": 7, "over_the_lowest_form_eV": {"r²SCAN": 0.01}}, {"form": "C", "Cu": {"height_A": 0.66, "neighbours_A": {"Ta": [2.29, 2.3, 2.38, 2.45, 2.58, 2.7]}, "next_atom_beyond_those_A": 2.95, "Voronoi_volume_A3": 13.7, "from_the_nearest_Ta_site_A": 1.73, "Bader_charge_e": -1.34}, "over_the_lowest_form_eV": {"r²SCAN": 0.04}}], "lowest_form_over_the_lowest_state_of_Cu_here_eV": {"r²SCAN": 2.22, "PBEsol": 2.44, "RPBE": 2.32}, "main_hops": [{"hop": 1, "between_forms": ["A", "A"], "atoms_that_move_A": [["Cu", 3.28], ["Ta", 0.9]], "Cu_at_the_top": {"height_A": 3.38, "neighbours_A": {"Ta": [2.22, 2.34, 2.4, 2.46, 2.68]}, "next_atom_beyond_those_A": 2.88, "Voronoi_volume_A3": 14.3, "Bader_charge_e": -1.2}, "top_over_its_two_ends_eV": {"r²SCAN": [0.52, 0.52]}, "top_over_the_lowest_form_eV": {"r²SCAN": 0.52}}, {"hop": 2, "between_forms": ["C", "C"], "atoms_that_move_A": [["Cu", 2.17], ["Ta", 0.85]], "Cu_at_the_top": {"height_A": 0.62, "neighbours_A": {"Ta": [2.23, 2.33, 2.41, 2.45, 2.69, 2.89, 2.91, 2.96]}, "next_atom_beyond_those_A": 3.52, "Voronoi_volume_A3": 14.3, "Bader_charge_e": -1.2}, "top_over_its_two_ends_eV": {"r²SCAN": [0.52, 0.52]}, "top_over_the_lowest_form_eV": {"r²SCAN": 0.56}}], "lowest_route_along_[1-10]": {"highest_hop": 1, "migration_barrier_eV": {"r²SCAN": 0.52, "PBEsol": 0.48, "RPBE": 0.48}}, "lowest_route_along_[11-1]": {"hops_in_a_repeat": 4, "repeat_A": {"[1-10]": 4.67, "[11-1]": 2.86}, "highest_hop": 2, "migration_barrier_eV": {"r²SCAN": 0.56, "PBEsol": 0.53, "RPBE": 0.52}}}], "result": {"in the perfect crystal": {"carried_in_r²SCAN_by": "Cu as an interstitial, or on a site beside an interstitial Ta atom", "activation_energy_eV": {"r²SCAN": 2.85, "PBEsol": 3.13, "RPBE": 2.95}}, "along [1-10]": {"carried_in_r²SCAN_by": "Cu as an interstitial, or on a site beside an interstitial Ta atom", "activation_energy_eV": {"r²SCAN": 2.74, "PBEsol": 2.93, "RPBE": 2.8}}, "along [11-1]": {"carried_in_r²SCAN_by": "Cu as an interstitial, or on a site beside an interstitial Ta atom", "activation_energy_eV": {"r²SCAN": 2.78, "PBEsol": 2.98, "RPBE": 2.84}}, "segregation_energy_eV_negative_if_bound": {"r²SCAN": -0.07, "PBEsol": -0.06, "RPBE": -0.06}, "easiest_top_over_the_lowest_state_in_the_perfect_crystal_eV": {"r²SCAN": 2.68, "PBEsol": 2.87, "RPBE": 2.74}, "easiest_direction_less_the_perfect_crystal_eV": {"r²SCAN": -0.11, "PBEsol": -0.2, "RPBE": -0.15}, "agreement": "The methods agree on the sign. In r²SCAN, PBEsol and RPBE the activation energy is lower along the boundary. They span 0.09 eV, or 45% of the largest.", "with_the_segregation_energy_counted": {"about": "That difference plus the segregation energy is the change in the activation energy of the flux of Cu, while it's dilute and in equilibrium with the perfect crystal. A strongly bound one soon fills its sites, and then gains less.", "easiest_direction_less_the_perfect_crystal_eV": {"r²SCAN": -0.18, "PBEsol": -0.26, "RPBE": -0.22}, "agreement": "The methods agree on the sign. In r²SCAN, PBEsol and RPBE that flux has a lower activation energy along the boundary. They span 0.08 eV, or 31% of the largest."}, "log10_rates": {"about": "The common logarithm of (kT/h) exp(−E/kT), per second, with that activation energy as E. The prefactor is assumed, and entropies and correlation are left out, so it may be off by a few powers of ten.", "at_100_C": {"easiest direction": {"r²SCAN": -24.1, "PBEsol": -26.7, "RPBE": -24.9, "spread": 2.6}, "perfect crystal": {"r²SCAN": -25.6, "PBEsol": -29.4, "RPBE": -27.0, "spread": 3.8}}, "at_400_C": {"easiest direction": {"r²SCAN": -7.4, "PBEsol": -8.8, "RPBE": -7.8, "spread": 1.4}, "perfect crystal": {"r²SCAN": -8.2, "PBEsol": -10.3, "RPBE": -8.9, "spread": 2.1}}}}, "structures": {"of": "Cu as an interstitial, or on a site beside an interstitial Ta atom, at the boundary, relaxed in r²SCAN", "cell_A": [[9.3474, 0.0, 0.0], [4.6737, 8.5862, 0.0], [0.0, 0.0, 24.359]], "boundary_at_z_A": 12.18, "symbols": "Ta Ta Ta Ta Ta Ta Ta Ta Ta Ta Ta Ta Ta Ta Ta Ta Ta Ta Ta Ta Ta Ta Ta Ta Ta Ta Ta Ta Ta Ta Ta Ta Ta Ta Ta Ta Ta Ta Ta Ta Ta Ta Ta Ta Ta Ta Ta Ta Ta Ta Ta Ta Ta Ta Ta Ta Ta Ta Ta Ta Ta Ta Ta Ta Ta Ta Ta Ta Ta Ta Ta Ta Ta Ta Ta Ta Ta Ta Ta Ta Ta Ta Ta Ta Ta Ta Ta Ta Ta Ta Ta Ta Ta Ta Ta Ta Ta Ta Ta Ta Ta Ta Ta Ta Ta Ta Ta Ta Cu", "lowest_form_A": [[1.17, 1.59, 0.67], [3.5, 0.16, 23.69], [5.84, 1.59, 0.67], [8.18, 0.16, 23.69], [5.84, 4.45, 0.67], [8.18, 3.02, 23.69], [5.84, 7.32, 0.67], [8.18, 5.88, 23.69], [10.52, 4.45, 0.67], [12.85, 3.02, 23.69], [10.52, 7.32, 0.67], [12.85, 5.88, 23.69], [3.51, 0.74, 2.07], [1.18, 2.63, 3.38], [3.51, 1.67, 4.77], [1.12, 0.7, 6.01], [3.56, 2.81, 7.48], [3.37, -0.83, 10.45], [1.17, 3.22, 11.63], [3.5, 1.27, 12.96], [1.17, 2.23, 14.3], [3.51, 0.31, 15.63], [1.17, 1.25, 16.96], [3.5, 2.19, 18.31], [1.16, 0.28, 19.65], [3.5, 1.23, 20.99], [1.16, 2.18, 22.3], [8.18, 0.72, 2.06], [5.83, 2.62, 3.4], [8.17, 1.64, 4.73], [5.83, 0.7, 6.14], [8.36, 2.74, 7.43], [3.5, 2.4, 10.44], [6.29, 1.64, 8.84], [5.89, 3.2, 11.58], [8.17, 1.26, 12.95], [5.85, 2.22, 14.28], [8.18, 0.29, 15.64], [5.85, 1.25, 16.96], [8.18, 2.19, 18.31], [5.84, 0.27, 19.65], [8.17, 1.23, 21.0], [5.84, 2.18, 22.3], [8.18, 3.58, 2.07], [5.83, 5.47, 3.36], [8.19, 4.47, 4.71], [5.88, 3.55, 6.08], [8.22, 5.46, 7.42], [5.86, 4.33, 8.82], [8.37, 2.24, 10.32], [5.85, 6.03, 11.59], [8.18, 4.12, 12.95], [5.84, 5.07, 14.28], [8.18, 3.15, 15.64], [5.84, 4.11, 16.96], [8.18, 5.06, 18.31], [5.84, 3.14, 19.65], [8.17, 4.1, 20.99], [5.84, 5.04, 22.3], [8.18, 6.44, 2.05], [5.82, 8.35, 3.34], [8.18, 7.32, 4.58], [5.83, 6.39, 6.02], [8.0, 8.12, 7.05], [5.87, 7.07, 8.82], [8.23, 5.02, 10.24], [5.82, 8.9, 11.61], [8.17, 6.96, 13.02], [5.83, 7.94, 14.29], [8.18, 6.02, 15.63], [5.84, 6.98, 16.96], [8.18, 7.92, 18.31], [5.84, 6.0, 19.65], [8.17, 6.96, 20.99], [5.84, 7.9, 22.3], [12.85, 3.59, 2.08], [10.53, 5.5, 3.37], [12.87, 4.53, 4.76], [10.57, 3.56, 6.04], [12.84, 5.63, 7.48], [10.6, 4.2, 8.84], [12.85, 5.16, 10.25], [10.49, 6.1, 11.54], [12.86, 4.16, 12.91], [10.52, 5.1, 14.27], [12.86, 3.17, 15.62], [10.52, 4.12, 16.96], [12.85, 5.05, 18.31], [10.51, 3.14, 19.65], [12.85, 4.09, 20.99], [10.51, 5.04, 22.3], [12.84, 6.45, 2.06], [10.53, 8.38, 3.38], [12.83, 7.38, 4.73], [10.52, 6.43, 6.06], [12.88, 8.44, 7.47], [10.5, 7.13, 8.81], [12.86, 7.96, 10.24], [10.49, 8.94, 11.52], [12.84, 7.01, 12.91], [10.52, 7.96, 14.26], [12.85, 6.02, 15.61], [10.52, 6.98, 16.96], [12.85, 7.91, 18.31], [10.51, 6.0, 19.65], [12.85, 6.96, 20.99], [10.51, 7.9, 22.3], [1.31, 1.31, 8.84], [4.2, 0.7, 8.83]], "top_of_the_easiest_route_A": [[1.17, 1.59, 0.67], [3.5, 0.16, 23.69], [5.84, 1.59, 0.67], [8.18, 0.16, 23.69], [5.84, 4.45, 0.67], [8.18, 3.02, 23.69], [5.84, 7.32, 0.67], [8.18, 5.88, 23.69], [10.52, 4.45, 0.67], [12.85, 3.02, 23.69], [10.52, 7.32, 0.67], [12.85, 5.88, 23.69], [3.51, 0.75, 2.07], [1.17, 2.65, 3.37], [3.52, 1.68, 4.77], [1.07, 0.73, 6.0], [3.61, 2.66, 7.5], [3.36, -0.91, 10.33], [1.25, 3.09, 11.63], [3.55, 1.18, 12.91], [1.21, 2.14, 14.28], [3.53, 0.24, 15.61], [1.19, 1.2, 16.95], [3.52, 2.15, 18.3], [1.18, 0.24, 19.64], [3.51, 1.21, 20.99], [1.17, 2.16, 22.3], [8.17, 0.75, 2.07], [5.84, 2.66, 3.38], [8.17, 1.69, 4.72], [5.82, 0.78, 6.11], [8.36, 2.81, 7.39], [3.58, 2.13, 10.3], [6.3, 2.0, 8.84], [5.91, 3.14, 11.59], [8.2, 1.18, 12.97], [5.87, 2.14, 14.27], [8.2, 0.23, 15.63], [5.86, 1.2, 16.96], [8.19, 2.15, 18.31], [5.85, 0.24, 19.65], [8.18, 1.21, 20.99], [5.84, 2.16, 22.29], [8.19, 3.61, 2.06], [5.83, 5.5, 3.36], [8.19, 4.54, 4.71], [5.87, 3.63, 6.06], [8.21, 5.58, 7.43], [5.84, 4.52, 8.78], [8.42, 2.12, 10.37], [5.87, 5.96, 11.59], [8.22, 4.04, 12.95], [5.87, 4.99, 14.28], [8.21, 3.1, 15.63], [5.86, 4.06, 16.96], [8.19, 5.01, 18.3], [5.85, 3.1, 19.65], [8.18, 4.07, 20.99], [5.84, 5.03, 22.29], [8.18, 6.46, 2.06], [5.82, 8.37, 3.35], [8.16, 7.38, 4.65], [5.81, 6.46, 6.0], [7.92, 8.3, 7.21], [5.75, 7.14, 8.79], [8.26, 4.92, 10.24], [5.83, 8.8, 11.6], [8.19, 6.89, 12.96], [5.85, 7.86, 14.28], [8.2, 5.96, 15.62], [5.86, 6.92, 16.95], [8.19, 7.87, 18.3], [5.85, 5.97, 19.64], [8.18, 6.94, 20.99], [5.84, 7.89, 22.29], [12.85, 3.61, 2.08], [10.52, 5.52, 3.38], [12.87, 4.55, 4.74], [10.59, 3.58, 6.04], [12.83, 5.59, 7.44], [10.63, 4.01, 8.86], [12.86, 5.0, 10.26], [10.53, 5.96, 11.57], [12.9, 4.06, 12.92], [10.55, 5.02, 14.26], [12.88, 3.1, 15.62], [10.54, 4.06, 16.96], [12.86, 5.01, 18.31], [10.52, 3.1, 19.65], [12.85, 4.07, 20.99], [10.52, 5.03, 22.29], [12.84, 6.47, 2.06], [10.52, 8.4, 3.38], [12.81, 7.42, 4.73], [10.51, 6.45, 6.04], [12.76, 8.49, 7.49], [10.56, 6.72, 8.87], [12.81, 7.86, 10.25], [10.52, 8.86, 11.51], [12.86, 6.93, 12.91], [10.54, 7.89, 14.25], [12.87, 5.96, 15.61], [10.53, 6.92, 16.95], [12.86, 7.87, 18.3], [10.52, 5.97, 19.64], [12.85, 6.94, 20.99], [10.52, 7.89, 22.29], [1.25, 1.27, 8.81], [4.86, 0.3, 8.8]]}, "notes_on_the_results": {"doubts": ["For Cu in place of Ta, with one Ta vacancy, at the boundary: at its highest point along [1-10] the two sides have sheared by 0.4 Å, which one defect couldn't do to a wide boundary, so that barrier may depend on the cell's width."]}, "run_times": ["search for forms and paths on the learned potential PET-MAD, 40 runs (107 to 129 atoms): 2 to 1,033 s each on 8 vCPUs (AMD EPYC, AMD EPYC 9755, Intel Xeon).", "search for forms and paths on the learned potential PET-MAD, 2 runs (107 to 109 atoms): 993 to 1,265 s each on 16 vCPUs (Intel Xeon).", "force constants on the learned potential PET-MAD, from which DFT's optimiser starts, 42 runs (107 to 109 atoms): 23 to 66 s each on 8 vCPUs (AMD EPYC, Intel Xeon).", "r²SCAN relaxations of forms, paths and saddles in the DFT code, 49 runs (107 to 109 atoms): 13 to 199 s each on one H100.", "r²SCAN single point, with a search for lower electronic states, in the DFT code, 29 runs (107 to 128 atoms): 54 to 78 s each on one H100.", "PBEsol stresses of the perfect crystal, for its lattice, in the DFT code (1 atoms): 38 s on 16 vCPUs (Intel Xeon).", "PBEsol single point, with a search for lower electronic states, in the DFT code, 11 runs (107 to 109 atoms): 1,476 to 1,766 s each on 8 vCPUs (AMD EPYC 9755).", "RPBE stresses of the perfect crystal, for its lattice, in the DFT code (1 atoms): 9 s on 16 vCPUs (Intel Xeon).", "RPBE single point, with a search for lower electronic states, in the DFT code, 11 runs (107 to 109 atoms): 995 to 2,304 s each on 8 vCPUs (AMD EPYC, AMD EPYC 9755).", "r²SCAN relaxations of forms, paths and saddles in the DFT code, 19 runs (107 to 129 atoms): 396 to 10,937 s each on 8 vCPUs (AMD EPYC, AMD EPYC 9755, Intel Xeon, Intel Xeon 6975P-C).", "r²SCAN single point, with a search for lower electronic states, in the DFT code, 4 runs (128 to 129 atoms): 1,254 to 1,582 s each on 16 vCPUs (AMD EPYC 9755, Intel Xeon 6975P-C).", "PBEsol single point, with a search for lower electronic states, in the DFT code, 7 runs (127 to 129 atoms): 18 to 26 s each on one H100.", "RPBE single point, with a search for lower electronic states, in the DFT code, 7 runs (127 to 129 atoms): 17 to 30 s each on one H100."]}